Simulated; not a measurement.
{"formula": "CrN", "space_group": "Fm-3m", "property": "the optical frequencies, with the atoms that move in each", "method": {"name": "lattice dynamics at Γ, starting from the crystal as relaxed in PBE+U (U = 2.8 eV on Cr)", "program": "our DFT code", "run_in": "PBE+U", "as_run": ["Our DFT code calculated the vibrations at Γ by perturbation theory in PBE+U, for the relaxed crystal, in its magnetic order and averaged over that order's domains."], "in_general": "The harmonic frequencies at the zone centre of the primitive cell are calculated in the ground state's own method and magnetic order, for a metal or an insulator. They leave out the longitudinal shift, anharmonicity and the rest of the zone, so they can't show that a crystal is stable. Against 15 or more crystals' measurements, r²SCAN's and HSE06's highest frequency was typically 2 or 3% off, more if soft. Our DFT code gives the force constants, or VASP the forces on displaced atoms, from which our own scripts take them. The scripts impose the crystal's symmetry and the acoustic sum rule, and find the modes."}, "structure": {"cell": {"a": 4.203}, "sites": [["Cr", "4a", 0, 0, 0], ["N", "4b", 0.5, 0.5, 0.5]], "relaxed_in": "PBE+U (U = 2.8 eV on Cr)", "starting_structure": "a measured one from the Crystallography Open Database"}, "values": {"lowest_optical_vibration_at_Γ_in_cm⁻¹": 368, "highest_vibration_at_Γ_without_the_longitudinal_shift_in_cm⁻¹": 368}, "notes_on_the_results": {"notes": ["Our DFT code calculated the vibrations at Γ by perturbation theory in PBE+U, for the relaxed crystal, in its magnetic order and averaged over that order's domains.", "Optical vibrations at Γ in cm⁻¹: 368 (×3). Its kinetic energy is 79% N and 21% Cr. In a polar crystal these are the transverse frequencies.", "Each element's frequency in cm⁻¹, if one of its atoms moved in every primitive cell, all in step, with the other atoms held, as a root mean square over sites and directions: Cr 170 and N 327. That leaves out the forces between an atom and its own copies, the nearest 3.0 Å away, so an atom that moved alone could be far faster. The root mean square of all the frequencies at Γ, with the three acoustic ones as zero, is 261 cm⁻¹."]}, "run_times": {"this_calculation": ["Our DFT code, PBE+U DFPT Γ-point phonons with their ground state (4 atoms, 700 k-points, spin-polarised): 17 s on 16 vCPUs (AMD EPYC)."]}}